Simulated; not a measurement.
{"formula": "La4SiAsTe2", "space_group": "P2/m", "property": "Bader charges", "method": {"name": "r²SCAN+rVV10, with Bader's analysis of the density", "program": "our DFT code", "known_error": "In our tests on over 100 crystals, our DFT code's and VASP's mean charges of an element differed by 0.01 e in the median, and by about 0.3 e at most, in perchlorates, where our DFT code's match a calculation with all the electrons."}, "notes": ["A Bader charge is not an oxidation state: in a salt it's usually smaller, and in an alloy it also counts how the atoms share the space.", "Our own script averages the atoms' charges, and gives any maximum of the density on a bond between two like atoms of a non-metal or metalloid to those atoms.", "Electrons between the atoms, as in an electride, count as an atom's unless the density has a maximum there.", "The values leave out spin–orbit coupling."], "values": {"mean_charges_e": {"La": 1.58, "Si": -1.91, "As": -1.76, "Te": -1.33}, "mean_basin_volumes_Å3": {"La": 24.0, "Si": 37.1, "As": 36.4, "Te": 42.9}}, "structure": {"cell": {"a": 7.707, "b": 4.451, "c": 7.875, "beta": 108.97}, "sites": [["La", "2m", 0.2562, 0, 0.7763], ["La", "2n", 0.239, 0.5, 0.2243], ["Si", "1a", 0, 0, 0], ["As", "1e", 0.5, 0.5, 0], ["Te", "1f", 0, 0.5, 0.5], ["Te", "1g", 0.5, 0, 0.5]], "relaxed_in": "r²SCAN+rVV10", "starting_structure": "a calculated one from the Alexandria database"}, "ground_state": {"method": "r²SCAN+rVV10", "program": "our DFT code", "energy_above_hull_meV_per_atom": 0, "magnetic_order": "none"}, "run_times": {"this_property": ["Our DFT code, r²SCAN+rVV10 single point with Bader charges (8 atoms, 336 k-points): 20 s on 16 vCPUs (AMD EPYC)."]}}